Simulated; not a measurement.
{"material": "amorphous Ta₆₅Hf₃₅ oxide", "nominal_atomic_percent": {"Hf": 10.53, "O": 69.92, "Ta": 19.55}, "how_its_cells_were_made": "The learned potential PET-MAD-S 1.6 cooled 6 melts of about 102 atoms (starting temperature 4500 K) at 98 to 99 K/ps, with its pressure corrected to DFT's, to 45% of their starting temperature, and then to 300 K in a few ps. VASP, in r²SCAN+rVV10 without spin, then relaxed each glass's atoms and volume at 0 K. Springs kept the hot anions from pairing. So fast a quench leaves more disorder than a real glass has, and the composition may really crystallise or unmix.", "cell": "Number 4 of 6. One cell's values scatter about the glass's.", "atoms_in_the_cell": {"Hf": 11, "O": 72, "Ta": 20}, "structure": {"method": "A learned potential's quench, last relaxed in r²SCAN+rVV10 by our DFT code.", "cubic_cell_side_angstrom": 11.214, "positions_angstrom": {"Hf": [[7.65, 9.37, 9.94], [9.92, 6.98, 11.12], [6.0, 11.08, 3.88], [1.51, 0.79, 8.96], [4.08, 5.67, 2.35], [1.29, 8.43, 2.41], [1.99, 2.69, 0.78], [7.66, 9.94, 6.79], [3.7, 11.03, 1.31], [9.45, 1.04, 8.43], [8.63, 2.09, 5.12]], "O": [[6.84, 4.16, 10.48], [10.69, 0.49, 10.07], [5.5, 7.22, 2.65], [7.97, 5.06, 7.99], [0.15, 1.96, 1.67], [9.71, 5.15, 10.09], [2.12, 0.73, 4.31], [4.1, 4.16, 3.73], [2.79, 9.69, 2.33], [7.52, 1.28, 3.6], [5.72, 6.5, 8.8], [8.71, 10.4, 8.51], [4.7, 1.35, 4.46], [6.12, 10.08, 8.44], [6.83, 11.08, 10.66], [2.35, 0.98, 7.02], [5.48, 10.94, 2.06], [3.95, 6.59, 4.39], [0.01, 1.2, 7.52], [5.77, 5.26, 1.22], [10.96, 6.65, 6.17], [6.49, 8.23, 6.31], [9.23, 3.03, 3.05], [0.16, 9.96, 1.58], [7.69, 10.05, 4.45], [5.27, 1.55, 8.23], [3.36, 11.09, 9.05], [7.8, 8.52, 2.07], [3.58, 5.45, 7.46], [4.62, 1.64, 10.91], [3.72, 6.44, 11.19], [6.55, 7.86, 10.88], [7.85, 2.17, 8.73], [9.33, 8.79, 10.77], [4.55, 4.12, 9.69], [0.58, 4.53, 7.72], [2.01, 5.25, 5.4], [8.73, 0.64, 6.47], [9.86, 3.6, 5.8], [1.45, 2.69, 9.92], [11.06, 4.8, 3.89], [1.82, 0.6, 0.19], [6.85, 2.79, 5.99], [7.92, 8.0, 8.31], [0.11, 7.08, 1.26], [0.88, 4.5, 0.43], [10.19, 2.99, 9.12], [1.51, 8.15, 4.41], [8.48, 6.13, 1.07], [2.17, 5.22, 9.69], [0.35, 6.57, 9.97], [0.51, 10.12, 6.02], [3.29, 7.81, 8.83], [10.46, 8.41, 3.58], [8.81, 2.88, 0.18], [5.05, 9.29, 4.38], [5.72, 5.9, 6.0], [7.53, 7.06, 4.26], [3.33, 1.66, 2.18], [2.33, 6.57, 2.09], [9.14, 0.41, 1.34], [1.17, 9.98, 9.05], [10.58, 1.34, 4.53], [1.75, 3.37, 2.8], [6.44, 2.55, 1.44], [1.21, 2.87, 5.16], [3.88, 3.11, 5.95], [3.61, 3.99, 1.02], [4.3, 9.96, 10.87], [9.26, 8.78, 5.81], [1.96, 8.38, 0.09], [6.12, 0.07, 6.09]], "Ta": [[5.37, 1.81, 6.38], [5.6, 7.57, 4.64], [10.96, 0.28, 0.72], [0.95, 0.75, 5.82], [5.28, 3.43, 0.15], [11.17, 2.99, 3.5], [6.84, 6.94, 1.21], [5.27, 0.15, 9.58], [6.96, 6.59, 7.51], [8.54, 8.54, 3.78], [3.83, 5.07, 5.67], [3.94, 5.84, 9.29], [3.06, 2.39, 3.98], [0.18, 4.81, 5.89], [0.3, 4.36, 9.59], [1.74, 6.34, 0.16], [8.24, 2.06, 1.71], [2.72, 9.25, 9.79], [11.18, 8.39, 5.42], [8.35, 3.82, 9.5]]}}, "density": {"method": "The volume that VASP's r²SCAN+rVV10 gave after the learned potential's quench.", "known_error": "It was 4% from the measured density (root mean square) in 45 oxide glasses and dense films.", "g_per_cm3": 7.93}, "thermal_conductivity": {"method": "Calculated by the harmonic theory of Allen and Feldman, in r²SCAN+rVV10 without spin, by our plane-wave PAW DFT code. That relaxed the cell's atoms again at its volume, to 0.003 eV/Å, and found its force constants by perturbation theory, at 500 eV and Γ. They were interpolated to 4×4×4 wavevectors, with the long-ranged forces of the Born charges. A mode's diffusivity sums its couplings to the others by the heat flux, and we gave that sum's delta function a Gaussian's standard deviation of 1.1 meV, which is four spacings of the lower half of the modes. The modes have Bose–Einstein statistics, and the structure is frozen at every temperature. Anharmonicity, the long free paths of sound waves, any electrons' heat and a film's interfaces are left out.", "known_error": "It usually reads low, and it failed its check on films. For about 55 bulk oxide glasses at room temperature, it gave a median 0.8 of the measured value, and 0.65 to 1.1 for eight in ten. About a quarter of those were measured as diffusivities, which we multiplied by our own heat capacities. For 19 oxide and nitride films the median was 0.8 too, but that range was 0.5 to 1.6, and it predicted the changes between one laboratory's films no better than assuming none. In–Zn and In–Ga–Zn oxides read 0.45 to 0.75, and no oxide of Hf or Zr could be checked. Other temperatures are nearly unchecked, and the cold values can be much lower still, as Si₃N₄'s was at 100 K.", "at_300_k_w_per_m_k": 0.644, "along_x_y_and_z_at_300_k_w_per_m_k": [0.653, 0.65, 0.63], "by_temperature_w_per_m_k": {"100 K": 0.325, "150 K": 0.441, "200 K": 0.53, "250 K": 0.596, "300 K": 0.644, "400 K": 0.708, "500 K": 0.744, "600 K": 0.767}}, "dielectric_response": {"method": "Perturbation theory in r²SCAN+rVV10 by our DFT code, on a shifted 2×2×2 mesh, with the ions' part from the harmonic modes at Γ. One soft mode can dominate that part in a cell.", "known_error": "These weren't themselves checked against measurements. In 356 oxide cells both constants were a median 2% above those of a method in VASP, whose static constant erred by about 25% against measured oxides. That one was 1.6 to 1.8 times too high for five of nine films with much La or Zr, and only 0.4 to 0.6 of the four highest measured constants, those of Nb₂O₅, SrTa₂O₆, LaLuO₃ and a bismuth borate.", "electronic_dielectric_constant": 4.19, "static_dielectric_constant": 17.3, "mean_born_charges_e": {"Hf": 5.16, "O": -2.42, "Ta": 5.88}}, "run_times": ["r²SCAN+rVV10 relaxation, perturbation theory with a field and Allen–Feldman sums in our DFT code (103 atoms): 874 s on 16 vCPUs (AMD EPYC)."]}